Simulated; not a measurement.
{"formula": "BaZnNiF7", "space_group": "P2_1/c", "property": "refractive index and optical absorption", "method": {"name": "r²SCAN+U by independent particles, moved to HSE06's gap, without excitons, local fields, phonons or spin–orbit coupling", "program": "dft", "known_error": "We have no test on magnets, and in our tests on 54 other crystals with direct gaps over 1.2 eV, it missed the refractive index measured below the gap by 3% on average."}, "notes": ["The onsets share the error of HSE06's gap. In our tests on 44 magnetic insulators of 3d metals, HSE06 missed the measured gap, mostly an edge of absorption, by 0.7 eV on average, and was usually too wide.", "Coordinates of k are in the reciprocal axes of the conventional cell.", "The remaining notes are on the crystal's structure and ground state.", "In our tests on five chlorides and bromides, the gap in r²SCAN with a U was up to 1.5 eV too narrow. We have tested no fluoride, whose gap may be several eV too narrow.", "r²SCAN+U can choose the wrong magnetic order, or give one to a crystal that really has none."], "caution": "Some of these results are doubtful; see the notes after them.", "values": {"refractive_index_at_long_wavelengths": 1.65, "electronic_permittivity": 2.72, "refractive_index_at_589_nm": 1.7, "refractive_index_at_589_nm_by_polarisation": {"along b": 1.63, "at 6° from a": 1.67, "nearly perpendicular to the ab plane": 1.79}, "birefringence_at_long_wavelengths": 0.113, "birefringence_at_589_nm": 0.156, "abbe_number": 13, "onset_of_direct_absorption_at_1_per_μm_eV": 2.97, "onset_above_band_gap_eV": 0.03, "onset_of_direct_absorption_at_10_per_μm_eV": 3.17, "direct_absorption_at_589_nm_per_μm": 0, "efficiency_of_an_ideal_solar_cell_0.5_μm_thick_by_direct_absorption_percent": 4.8}, "structure": {"cell": {"a": 5.516, "b": 9.851, "c": 9.371, "beta": 92.44}, "sites": [["Ba", "4e", 0.24, 0.1859, 0.498], ["Zn", "4e", 0.1998, 0.6005, 0.309], ["Ni", "4e", 0.3045, 0.6138, 0.6878], ["F", "4e", 0.0283, 0.7044, 0.7519], ["F", "4e", 0.1277, 0.5455, 0.1167], ["F", "4e", 0.1298, 0.0519, 0.1295], ["F", "4e", 0.2451, 0.6878, 0.5126], ["F", "4e", 0.3758, 0.5468, 0.8598], ["F", "4e", 0.3971, 0.0563, 0.876], ["F", "4e", 0.4819, 0.7193, 0.2527]], "relaxed_in": "r²SCAN+U (U = 2.4 eV on Ni)", "starting_structure": "a calculated one from the Materials Project"}, "ground_state": {"method": "r²SCAN+U", "program": "dft", "energy_above_hull_meV_per_atom": 14, "magnetic_order": "ferromagnetic", "kind_of_order_is_decided_in_this_method": false}, "notes_on_the_results": {"notes": ["Every transition is moved up by 1.91 eV, which makes the least direct gap 2.95 eV, as in HSE06. That is also its band gap, to within 0.02 eV.", "The transition across r²SCAN+U's least direct gap, at a point near k = (0.1, 0, 0.36), is weak: its Kane energy 2|p|²/m is 0.02 eV, as a mean over polarisations. No transition at that point up to 3.0 eV higher has a mean Kane energy of 1 eV.", "Some polarisation reaches 1 per μm at 2.95 eV, and at 3.08 eV all of them do, a spread of 0.13 eV. The first polarisation lies at 31° from c and the last along b, 90° apart.", "Up to 10 eV, the mean ε₂, smoothed by 0.1 eV, has 7 peaks, of which the lowest in energy and the most prominent are 1.1 at 3.2 eV, 0.58 at 4.0 eV, 1.4 at 7.1 eV and 0.81 at 8.7 eV.", "Sunlight (AM1.5G) offers 2.2 mA/cm² above the band gap of 2.94 eV, of which a film 500 nm thick on a mirror, with no reflection at its front, absorbs 2.0. With only the radiative loss of a perfect absorber with that gap, a film's efficiency would be 4.8%. That is as uncertain as the absorption near the edge.", "The shift exceeds the gap that it corrects, so the strength of the absorption near the edge is uncertain. Where that absorption is strong, the index is uncertain too, even at long wavelengths. In a magnet one shift for all transitions is crude, and those within an ion's own shell, which colour many such crystals, are missing.", "The remaining notes are on the crystal's structure and ground state.", "The magnetic order is undecided, since the lowest states are too close to rank with confidence.", "The gap depends on the order: in r²SCAN+U and on the same k-points, another state, with opposed spins and no net moment, has a gap that is 0.10 eV wider."]}, "run_times": {"this_property": ["HSE06 single point with band energies (40 atoms, 16 k-points, bands at 7 k-points, spin-polarised): 1.7 min on 32 vCPUs (AMD EPYC).", "r²SCAN+U single point with independent-particle optics (40 atoms, 84 k-points, 333 bands, k·p interpolation between the k-points, spin-polarised): 3.8 min on 16 vCPUs (AMD EPYC).", "r²SCAN+U single point with independent-particle optics (40 atoms, 84 k-points, 1 k-point for the optics, 90 empty bands, spin-polarised): 5.7 min on 16 vCPUs (Intel Xeon).", "Together these used 3.4 vCPU-hours."]}}